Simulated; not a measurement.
{"formula": "Rb2Zn3(SeO3)4", "space_group": "P2_1/c", "property": "the gap and the moments in HISS, a hybrid with two range separations", "method": {"name": "a middle-range hybrid, starting from the crystal as relaxed in r²SCAN", "program": "dft", "run_in": "HISS", "in_general": "HISS has exact exchange only at middle range (Lucero et al., 2012). Spin–orbit coupling and zero-point motion are left out. Allowing for those, in our tests it usually beat HSE06 in main-group semiconductors above 1.5 eV (tetrahedral ones mostly within 0.3), copper and silver halides, and wide-gap ionic crystals, though there it stays too narrow. Narrower gaps were too wide, and transition-metal oxides' by up to 3 eV. The DFT code gives the levels and the moments, and our own scripts find the band edges among them.", "caveats": ["The authors of HISS fitted its three parameters partly to the band gaps of a small set of solids, and this crystal may have been among them."]}, "notes": ["The DFT code calculated the crystal as relaxed in r²SCAN, with no atom moved, in HISS, which has exact exchange only at middle range, on PBE: at most 36%, where two electrons are 0.8 Å apart, and none where they meet or are far apart."], "values": {"band_gap_by_HISS_in_eV": 6.32, "excess_of_the_least_direct_gap_over_the_band_gap_by_HISS_in_eV": 0.04}, "structure": {"cell": {"a": 14.11, "b": 7.082, "c": 14.855, "beta": 94.82}, "sites": [["Rb", "4e", 0.0032, 0.1271, 0.3352], ["Rb", "4e", 0.4953, 0.6605, 0.1717], ["Zn", "4e", 0.1043, 0.1572, 0.0776], ["Zn", "4e", 0.2591, 0.1081, 0.7727], ["Zn", "4e", 0.3864, 0.118, 0.0799], ["Se", "4e", 0.1193, 0.6083, 0.404], ["Se", "4e", 0.2457, 0.5569, 0.7257], ["Se", "4e", 0.255, 0.0119, 0.5581], ["Se", "4e", 0.3841, 0.6705, 0.4064], ["O", "4e", 0.016, 0.7222, 0.3705], ["O", "4e", 0.0781, 0.0909, 0.9501], ["O", "4e", 0.1432, 0.0788, 0.5779], ["O", "4e", 0.1464, 0.532, 0.3008], ["O", "4e", 0.1752, 0.5602, 0.6268], ["O", "4e", 0.2057, 0.1396, 0.2767], ["O", "4e", 0.3005, 0.2109, 0.5146], ["O", "4e", 0.3104, 0.4956, 0.1647], ["O", "4e", 0.3547, 0.0142, 0.1972], ["O", "4e", 0.3715, 0.0458, 0.8566], ["O", "4e", 0.4067, 0.6196, 0.5176], ["O", "4e", 0.4927, 0.7427, 0.3773]], "relaxed_in": "r²SCAN", "starting_structure": "a measured one from the Crystallography Open Database"}, "notes_on_the_results": {"notes": ["Band gap (HISS): 6.32 eV, indirect, from Γ to a point near k = (0.44, 0.32, 0.04). The least direct gap is 6.35 eV, at a point near k = (0.16, 0, −0.04). r²SCAN's own gap is 4.60 eV, and its least direct gap is 4.62 eV. Here k is in the reciprocal axes of the conventional cell."]}, "run_times": {"this_calculation": ["HISS single point with band energies (84 atoms, 4 k-points, bands at 3 k-points): 1.7 h on 32 vCPUs (AMD EPYC)."]}}